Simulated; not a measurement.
{"formula": "Na3Ca2PaO6", "space_group": "C2/m", "property": "Bader charges", "method": {"name": "r²SCAN, with Bader's analysis of the density", "program": "our DFT code", "known_error": "In our tests on over 100 crystals, our DFT code's and VASP's mean charges of an element differed by 0.01 e in the median, and by about 0.3 e at most, in perchlorates, where our DFT code's match a calculation with all the electrons."}, "notes": ["A Bader charge is not an oxidation state: in a salt it's usually smaller, and in an alloy it also counts how the atoms share the space.", "Our own script averages the atoms' charges, and gives any maximum of the density on a bond between two like atoms of a non-metal or metalloid to those atoms.", "The values leave out spin–orbit coupling.", "The remaining notes are on the crystal's structure and ground state.", "Few compounds of Pa have been made, so a missing competing phase is likelier than usual.", "Where empty 5f levels set the gap, that in r²SCAN can be far narrower than a hybrid functional's, and we haven't tested it against measurement.", "With spin–orbit coupling a gap in r²SCAN is usually too narrow, so it needn't be nearer the real one than the gap without."], "values": {"mean_charges_e": {"Na": 0.87, "Ca": 1.54, "Pa": 2.81, "O": -1.41}, "mean_basin_volumes_Å3": {"Na": 8.6, "Ca": 11.7, "Pa": 15.8, "O": 17.1}}, "structure": {"cell": {"a": 5.944, "b": 10.291, "c": 5.83, "beta": 109.97}, "sites": [["Na", "2a", 0, 0, 0], ["Na", "4g", 0, 0.3283, 0], ["Ca", "4h", 0, 0.1665, 0.5], ["Pa", "2d", 0, 0.5, 0.5], ["O", "4i", 0.2609, 0, 0.7131], ["O", "8j", 0.2284, 0.344, 0.7179]], "relaxed_in": "r²SCAN", "starting_structure": "a calculated one from the Alexandria database"}, "ground_state": {"method": "r²SCAN", "program": "our DFT code", "energy_above_hull_meV_per_atom": 0, "magnetic_order": "none"}, "run_times": {"this_property": ["Our DFT code, r²SCAN single point with Bader charges (12 atoms, 294 k-points): 16 s on 4 vCPUs (AMD EPYC)."]}}